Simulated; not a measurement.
{"formula": "MgFeScO4", "space_group": "Imma", "property": "relaxed structure and formation energy", "method": {"name": "r²SCAN+U (U = 2.5 eV on Fe)", "program": "dft", "known_error": "On oxides and halides with a U in our tests, it missed measured formation enthalpies by 0.03 eV per atom and volumes by 1% on average. Its competing phases and elements may have used one too. Put on one zero, their energies agreed within 0.13 meV per atom in nine of ten, but about one magnetic run in fifty ended in another state."}, "notes": ["A learned potential took the relaxation's first steps, and DFT finished it. No distortion of lower symmetry was looked for, except any that an order of spins or orbitals brings, so the crystal may be unstable against one.", "The hull is built from a list of measured and predicted phases of these elements, in the same method. Most of those were relaxed by a learned potential and then loosely by DFT, which in a few left the potential's cell as it was.", "The energies of the metals with a U, and of O₂, F₂ and Cl₂, each have a shift that is fitted to measured formation enthalpies.", "A label such as O1 counts that element's sites, in the structure's order.", "Our list of phases has no other structure of this formula, so none was compared.", "Its gap is called direct or indirect in the zone of the magnetic cell, which is twice as large as the crystal's primitive cell and folds its bands.", "In our tests on oxides, the gap in r²SCAN with a U missed measured ones by 0.5 eV on average, and was about as often too wide as too narrow.", "r²SCAN+U can choose the wrong magnetic order, or give one to a crystal that really has none."], "structure": {"cell": {"a": 5.992, "b": 6.113, "c": 8.516}, "sites": [["Mg", "4c", 0.25, 0.25, 0.25], ["Fe", "4e", 0, 0.25, 0.6292], ["Sc", "4a", 0, 0, 0], ["O", "8h", 0, 0.0095, 0.2456], ["O", "8i", 0.2401, 0.25, 0.0045]], "relaxed_in": "r²SCAN+U (U = 2.5 eV on Fe)", "before_relaxation": {"source": "a calculated one from the Alexandria database", "space_group": "Imma", "cell": {"a": 6.055, "b": 6.172, "c": 8.611}, "sites": [["Mg", "4c", 0.25, 0.25, 0.25], ["Fe", "4e", 0, 0.25, 0.6295], ["Sc", "4a", 0, 0, 0], ["O", "8h", 0, 0.0093, 0.245], ["O", "8i", 0.2398, 0.25, 0.0042]]}}, "values": {"formation_energy_eV_per_atom": -2.852, "energy_above_hull_meV_per_atom": 48, "band_gap_eV": 3.15, "gap_is_direct": true, "least_direct_gap_eV": 3.15, "density_g_per_cm3": 4.03, "volume_Å3_per_atom": 11.14, "magnetic_order": "antiferromagnetic", "kind_of_order_is_decided_in_this_method": true, "net_moment_μB_per_formula_unit": 0.0, "dimensions_of_bonding": 3, "is_polar": false, "nearest_neighbours_Å": {"Fe–O": 1.91, "Mg–O": 2.09, "Sc–O": 2.09}, "neighbours": {"Mg": "6 O (2 at 2.09 and 4 at 2.10 Å) [MgO₆ octahedron]", "Fe": "4 O (2 at 1.91 and 2 at 1.93 Å) [FeO₄ tetrahedron]", "Sc": "6 O (2 at 2.09 and 4 at 2.10 Å) [ScO₆ octahedron, angles 87 to 93°]", "O1": "1 Fe at 1.91 Å, 1 Sc at 2.09 Å and 2 Mg at 2.10 Å", "O2": "1 Fe at 1.93 Å, 1 Mg at 2.09 Å and 2 Sc at 2.10 Å"}, "shortest_distances_of_other_pairs_Å": {"Mg–Mg": 3.0, "Mg–Sc": 3.02, "Sc–Sc": 3.06, "Fe–Sc": 3.51, "Mg–Fe": 3.56, "Fe–Fe": 3.63}, "lowest_mixture_of_other_formulas": [{"formula": "MgFe2O4", "space_group": "P4_122", "share_of_atoms": 0.5, "formation_energy_eV_per_atom": -2.111, "structure_is_from": "the Materials Project"}, {"formula": "Sc2O3", "space_group": "Ia-3", "share_of_atoms": 0.357, "formation_energy_eV_per_atom": -3.946, "structure_is_from": "the Materials Project"}, {"formula": "MgO", "space_group": "Fm-3m", "share_of_atoms": 0.143, "formation_energy_eV_per_atom": -3.047, "structure_is_from": "the Materials Project"}], "energy_above_that_mixture_meV_per_atom": 48}, "notes_on_the_results": {"notes": ["Through its 6 O, Mg shares edges with 2 Mg and 4 Sc, and corners with 6 Fe. Through its 4 O, Fe shares corners with 6 Mg and 6 Sc. Through its 6 O, Sc shares edges with 4 Mg and 2 Sc, and corners with 6 Fe.", "The formation energy is relative to hcp Mg, Fe's fitted energy, hcp Sc (ferromagnetic in r²SCAN, unlike the real metal; the moments lower that metal by about 40 meV per Sc atom) and O₂'s fitted energy.", "Occupations of the d shells' natural orbitals, out of 1 for each spin, with U = 2.5 eV on Fe: Fe, majority 1.00 × 2, 0.99 × 3 and minority 0.20 × 2, 0.19, 0.11 × 2."]}, "run_times": {"relaxation_and_ground_state": ["The learned potential PET-OMat, first guess at the structure, which DFT may not use (14 atoms): 14 s on 4 vCPUs (AMD EPYC).", "r²SCAN+U single point, 8 runs: from 8 s (14 atoms, 72 k-points, spin-polarised, light settings) to 22 s (28 atoms, 36 k-points, spin-polarised, light settings) on 4 vCPUs (AMD EPYC), summing to 1.8 min.", "r²SCAN+U single point, 7 runs (spin-polarised): from 8 s (28 atoms, 32 k-points, light settings) to 20 s (28 atoms, 144 k-points) on 16 vCPUs (AMD EPYC), summing to 82 s.", "r²SCAN+U relaxation (14 atoms, 4×4×4 k-mesh, spin-polarised, 5 steps): 11 s on 16 vCPUs (AMD EPYC).", "r²SCAN+U single point with band energies, 2 runs (28 atoms, 144 k-points, spin-polarised): 21 s (bands at 4 k-points) and 30 s (bands at 72 k-points) on 16 vCPUs (AMD EPYC).", "Together these used 47 vCPU-minutes."]}}